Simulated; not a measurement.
{"formula": "Ag2V2O7", "space_group": "C2/m", "property": "a calculation that gave no result", "of": {"calculation": "magnetocrystalline anisotropy", "settings": {"functional": "r2SCAN", "self-consistent": false}}, "method": {"name": "magnetocrystalline anisotropy, for the crystal as relaxed in r²SCAN", "program": "dft"}, "notes": ["The remaining notes are on the crystal's structure and ground state.", "r²SCAN can choose the wrong magnetic order, or give one to a crystal that really has none."], "caution": "The crystal's structure or ground state is in some doubt; see the notes after the results.", "structure": {"cell": {"a": 6.946, "b": 8.706, "c": 5.022, "beta": 96.55}, "sites": [["Ag", "4g", 0, 0.3104, 0], ["V", "4i", 0.2383, 0, 0.4144], ["O", "2c", 0, 0, 0.5], ["O", "4i", 0.3824, 0, 0.7078], ["O", "8j", 0.2338, 0.3353, 0.766]], "relaxed_in": "r²SCAN", "starting_structure": "a calculated one from the Alexandria database"}, "ground_state": {"method": "r²SCAN", "program": "dft", "energy_above_hull_meV_per_atom": 89, "magnetic_order": "antiferromagnetic"}, "notes_on_the_results": {"notes": ["The anisotropy is not settled, since second variation couldn't be solved, and self-consistent runs alone aren't made for an order of so low a symmetry. The finest k-mesh has 135 points, with a smearing of 0.05 eV.", "The remaining notes are on the crystal's structure and ground state.", "Another structure of this formula, one built by analogy with a form of Cu₂V₂O₇, in space group C2/c, lies 36 meV per atom below the crystal.", "Without a U, the gap in r²SCAN of a compound with moments on an open d shell can be several times too narrow."]}, "run_times": {"this_calculation": ["r²SCAN single point with force-theorem magnetic anisotropy, stopped by an error (11 atoms, 135 k-points, spin-polarised): 40 s on 16 vCPUs (AMD EPYC).", "r²SCAN single point (11 atoms, 135 k-points, spin-polarised): 1.9 min on 4 vCPUs (AMD EPYC).", "pymatgen, Ewald sums of magnetic dipoles: 2 s on 4 vCPUs (AMD EPYC).", "Together these used 18 vCPU-minutes."]}}